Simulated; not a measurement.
{"material": "amorphous Sc₀.₉Hf₀.₁O₁.₅₅ on InP", "family": "amorphous insulators on silicon, germanium and other cubic channels", "design": {"channel": "InP", "host": "Sc", "guest": "Hf", "share": 0.1, "nitrogen": 0}, "what": "band alignment of amorphous Sc₀.₉Hf₀.₁O₁.₅₅ and InP(001), as the mean of 10 stacks", "method": "A stack is periodic, with two abrupt interfaces on InP(001), and has no native oxide, interlayer or hydrogen. No fixed charge is added. Both of the channel's faces end in In. The insulator has just enough extra anions to take the electrons of the faces' cut bonds. The insulator was melted and quenched between the faces by the learned potential PET-MAD, with every mass set to 25 u, under restraints that keep the channel whole, its back bonds free of anions, the anions apart and the film unpolarised. Then r²SCAN relaxed it for up to about eight steps at one k-point, with the channel's inner planes held, and lined up the two sides by the potentials at their atoms. The insulator's edges are medians over 6 cells of the glass alone, which PET-MAD quenched and r²SCAN relaxed. They are from PBE0 with 1/ε∞ of exact exchange, in one snapshot of PET-MAD's zero-point and 300 K vibrations. The channel's edges are HSE06's at r²SCAN's lattice, with the valence edge raised as spin–orbit coupling raises r²SCAN's. The code is our DFT code, but for the channel's lattice and spin–orbit shift and the glass's ε∞, which are VASP's. VASP is version 6.6.1, in our patched build r9 for the channel, and our patched build r10 for the permittivity. Stacks and cells of the glass are tested by their structures, with limits of our own, and those that fail are left out of the means. A stack fails if no chain of bonds leads through its insulator, if it holds a molecule of N₂, or if it partly crystallised. A cell of the glass fails for either of the last two reasons, and also counts as partly crystallised if neighbouring cations' bond-order vectors q₆ overlap by over 0.5 on average. One with a bond between two anions is also run in r²SCAN on 2×2×2 k-points, and fails unless it has a gap of at least 0.5 eV there. Any that fail several tests are counted under only one. The method's own check against measurements was made without these tests. PET-MAD gives forces in two ways, as the gradient of its energy and by a quicker direct prediction, which needn't agree with it. The glass alone was quenched with the gradient. The stacks, and the glasses in the method's own check against measurements, were quenched with the direct forces. On average, the middles of the stacks' films are 88% as dense as the glass. The optical permittivity is from r²SCAN in VASP.", "check_against_measurements": {"summary": "This method failed its check, against internal photoemission from one group on 12 channels and photoemission from seven groups on silicon. Between channels, a change in the insulator's conduction edge over the channel's valence edge was 0.68 eV off (root mean square), where 0.5 was allowed and predicting no change gives 0.70. A change of insulator was 0.69 eV off for electrons, against 0.64, and 0.87 for holes, against 0.92. Without silica, both were about twice as far off as predicting no change. Against internal photoemission, the conduction edges of insulators other than silica lay 0.5 eV too low on silicon, on average, and 0.5 eV too high on germanium. Barriers for holes were 0.7 eV too high on average, and Al₂O₃'s and HfO₂'s on silicon 0.9 to 2.3 eV too high. Nine of the alloy channels weren't compared, SiGe among them. The channel's gap, which the barrier for electrons subtracts, is unchecked, as are the density, the permittivity and the bonds.", "properties": {}}, "caveats": ["The potential feels no long-range field, and it sets where the ions near the interface end up, and so the interface's dipole. Melting eight pairs again in r²SCAN moved their mean barriers by up to 0.7 eV, and the standard errors leave that out.", "A stack has a gap if r²SCAN gives it over 0.3 eV at its one k-point. The others are averaged in, and the mean is unsound if they are the majority.", "By our own rule, a cell is partly crystallised if its cations' strongest Bragg peak is over half a perfect crystal's. Glassy ones have 0.15 to 0.4 of it, and some lie between.", "The hybrid's gaps of these glasses can miss those of real films by about 2 eV either way. Silica's is 9.9 eV against a measured 8.9 (Afanas'ev and Stesmans, 2000)."], "percent_of_stacks_with_a_gap": 100.0, "channel_gap_ev": 1.329, "values": {"electron_barrier_ev": 2.518, "hole_barrier_ev": 2.013, "insulator_gap_ev": 5.86, "density_g_cm3": 4.372, "optical_permittivity": 4.214}, "standard_errors_of_sampling": {"electron_barrier_ev": 0.119, "hole_barrier_ev": 0.083, "insulator_gap_ev": 0.117, "density_g_cm3": 0.038, "optical_permittivity": 0.033}, "standard_deviation_between_stacks_ev": 0.198, "with_the_glass_edges_from": {"r2scan": {"electron_barrier_ev": 1.854, "hole_barrier_ev": 1.128}, "hse06": {"electron_barrier_ev": 2.401, "hole_barrier_ev": 1.803}, "dielectric_dependent_pbe0_at_rest": {"electron_barrier_ev": 2.719, "hole_barrier_ev": 2.116}}, "tests_of_the_structures": {"stacks": {"calculated": 10, "passed": 10}, "cells_of_the_glass": {"calculated": 6, "passed": 6}}, "definitions": "The barrier for holes is the channel's valence edge less the insulator's, and that for electrons is the insulator's conduction edge less the channel's. By our own rule, the glass's valence edge passes over one filled level for every 20 anions, which in oxides usually puts it 0.2 to 0.7 eV under the highest, and with nitrogen can put it further. Its conduction edge passes over up to as many empty levels that are spread over fewer than ten atoms.", "run_times": ["r²SCAN and HSE06 on the channel's crystal in our DFT code (8 atoms): 28 s on 16 vCPUs (AMD EPYC).", "melt and quench of the insulator on the channel with PET-MAD, 10 runs (248 atoms): 587 to 1,002 s each on 16 vCPUs (AMD EPYC, Intel Xeon).", "r²SCAN relaxation of the stack in our DFT code, 10 runs (248 atoms): 270 to 643 s each on 16 vCPUs (AMD EPYC, Intel Xeon).", "melt, quench and vibrations of the glass with PET-MAD, on its energy's gradient, 6 runs (102 atoms): 3,216 to 3,422 s each on 4 vCPUs (AMD EPYC).", "r²SCAN relaxation of the glass in our DFT code, 6 runs (102 atoms): 99 to 364 s each on 16 vCPUs (AMD EPYC, Intel Xeon).", "levels of the glass in our DFT code, once with HSE06 and twice with dielectric-dependent PBE0, 6 runs (102 atoms): 212 to 529 s each on 16 vCPUs (AMD EPYC, Intel Xeon)."]}